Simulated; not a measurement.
{"material": "amorphous SiO₂/largely crystalline HfO₂ with an oxide layer of 50% Bi and 50% Rb", "family": "dipole layers between amorphous silica and largely crystalline hafnia", "design": {"dopant": "Rb", "codopant": "Bi", "share": 50}, "added_cations_1e14_per_cm2": {"Bi": 3.63, "Rb": 3.63}, "method": "Learned potentials made this structure. NEP89 quenched the two films, and PET-MAD relaxed them, and then, with every mass set to 25 u, melted the middle of the stack at 5000 K, held it at 3200 K for 4.5 ps, cooled it to 1400 K in 9 ps and then to 100 K, and relaxed it. r²SCAN at 500 eV (PAW, Γ point, dipole correction) then relaxed it for up to 12 steps, towards 0.12 eV/Å. Atoms tagged 0 stayed where the potentials put them, and those tagged 2 moved as one body. The undoped stacks' and crystalline oxides' values were calculated beforehand in the DFT code, with the same PAW files. A threshold shift is the vacuum step of a blank, which is the same stack with a layer of HfO₂, less this stack's.", "check_against_measurements": "This method missed its check: for six elements, differences between mean shifts were 0.32 V off, where 0.25 was allowed and predicting no change gives 0.44. That supports a large change's direction, and not its size. The other quantities are unchecked. No measured shift was compared for Bi. No measured shift was compared for Rb.", "limits": "There is no silicon channel, gate metal or fixed charge, and the layer was put at the interface by hand. The potentials have no explicit long-range electrostatics. PET-MAD's energies favour large dipoles more than r²SCAN's do, so it probably exaggerates differences between layers. The slab's free faces can set its gap. The melt's height is fixed by an assumed volume for each oxide, which the added thickness mostly repeats.", "note": "This is one small glass. Its step scatters from glass to glass by 0.6 to 1.2 V, depending on the layer, so only the mean of many is a prediction. A state's shares are as the DFT code divides it among the atoms, and another division would give other shares.", "zero_of_the_shifts": "The blank only adds HfO₂ to HfO₂, which should shift nothing, yet its vacuum step lies 0.26 ± 0.05 V from that of the stack with no layer, for an unknown cause. So the zero of these shifts is unsure by about that much, and those from the blank were mostly more negative than the measured ones.", "threshold_shift_of_all_cells_V": {"mean": -1.422, "standard_error": 0.084, "cells": 125, "mean_from_the_stack_with_no_layer": -1.171}, "r2SCAN": {"vacuum_step_hafnia_less_silica_eV": -0.547, "slab_gap_eV": 3.246, "highest_filled_state_shares": {"O": 0.91, "Si": 0.03, "Hf": 0.01, "Bi": 0.05, "Rb": 0.0}, "lowest_empty_state_shares": {"O": 0.39, "Si": 0.01, "Hf": 0.06, "Bi": 0.41, "Rb": 0.13}, "threshold_shift_V": -1.456, "largest_force_left_eV_per_angstrom": 0.098, "dopants": {"Bi": {"effective_coordination_number": 3.33, "oxygen_bond_angstrom": 2.147, "share_of_its_oxygens_on_Si": 0.29, "share_of_its_oxygens_on_Hf": 0.71}, "Rb": {"effective_coordination_number": 5.28, "oxygen_bond_angstrom": 2.859, "share_of_its_oxygens_on_Si": 0.58, "share_of_its_oxygens_on_Hf": 0.42}}, "Si_O_Si_bridges": 45, "oxygens_on_one_Si": 6, "O_O_bonds": 0}, "structure_from_the_learned_potentials": {"cell_angstrom": [10.5, 10.5, 30.0], "elements": "O O Si O Si Si Si O O O O Si O O O O O O O Si O Si O Si O Si Si O O Si O Si O O O O O Si O O Si O Si Si O O Si O O O O Si Si O O O Si O Si O O O O O O O O Si O Si Si O Hf O O Hf O Hf O O Hf O Hf O O O O O Hf Hf O O Hf O O O O Hf O O Hf O O O O O O O Hf Hf O O O O Hf O Hf O Hf Hf O O Hf Hf Hf O O Hf O O Hf O Hf O O O O Hf O Hf O O O O O O O O Bi O Rb Rb Bi Bi Rb O O O Rb Bi", "tags": "0111000110110110100101010110110110111100010001011111101100011000100111012211111112222121122112112121121111221221212222211222112122222111221121211111111111111111", "positions_angstrom": [[1.367, 3.552, 9.119], [1.194, 5.477, 10.824], [6.768, 5.029, 9.626], [5.218, 4.422, 12.936], [2.68, 0.043, 7.324], [1.785, 3.06, 7.622], [7.221, 2.867, 6.007], [4.721, 10.053, 12.737], [7.071, 8.371, 11.316], [1.906, 1.447, 7.556], [6.734, 0.484, 11.358], [4.132, 8.605, 12.381], [5.672, 4.278, 8.711], [0.429, 0.415, 16.323], [5.186, 7.438, 12.747], [3.459, 10.0, 8.67], [3.038, 3.045, 13.508], [0.466, 3.497, 6.697], [2.461, 7.602, 8.649], [1.433, 2.685, 13.465], [6.526, 1.433, 5.606], [1.29, 8.326, 13.248], [8.234, 2.994, 7.36], [7.504, 9.78, 10.655], [9.153, 5.465, 6.63], [6.373, 6.971, 11.768], [7.264, 2.491, 14.497], [6.089, 9.77, 6.84], [9.066, 9.952, 11.04], [5.57, 0.901, 12.407], [8.081, 5.749, 8.948], [10.312, 8.965, 10.814], [1.041, 2.99, 11.855], [5.876, 3.805, 6.22], [0.693, 3.415, 14.653], [9.853, 7.4, 10.905], [5.949, 6.179, 10.441], [1.721, 3.928, 10.684], [10.291, 7.312, 7.943], [7.688, 7.738, 7.418], [4.943, 3.433, 7.531], [0.744, 9.066, 14.584], [8.811, 6.591, 7.75], [9.366, 3.856, 6.477], [3.839, 0.305, 6.176], [3.764, 8.472, 10.812], [5.399, 0.698, 6.572], [3.301, 4.0, 10.999], [9.528, 4.99, 12.099], [7.395, 6.083, 12.657], [2.885, 8.244, 13.338], [0.04, 6.15, 11.69], [7.95, 4.588, 12.213], [5.242, 8.067, 8.63], [7.394, 4.072, 10.79], [0.626, 6.848, 13.081], [3.756, 8.474, 9.201], [8.5, 3.417, 5.088], [6.584, 8.789, 8.008], [4.685, 2.034, 11.75], [7.576, 6.095, 16.531], [1.533, 9.385, 7.027], [3.312, 3.668, 7.32], [7.314, 9.8, 9.056], [6.469, 3.368, 15.589], [0.505, 9.265, 9.42], [5.182, 1.82, 7.763], [1.381, 0.081, 15.024], [7.902, 3.52, 13.385], [4.122, 3.472, 12.336], [1.046, 8.33, 8.206], [0.876, 9.23, 11.986], [8.418, 9.67, 23.378], [4.92, 0.606, 24.905], [8.382, 9.421, 21.225], [1.518, 0.411, 19.862], [1.404, 1.738, 21.286], [4.864, 5.455, 19.06], [8.617, 1.791, 20.766], [4.91, 6.746, 20.926], [10.299, 3.028, 20.631], [10.166, 5.538, 23.096], [1.414, 4.419, 23.382], [3.168, 0.282, 23.093], [3.167, 5.529, 23.087], [1.311, 9.452, 21.294], [10.168, 0.287, 23.085], [3.672, 7.092, 18.778], [7.119, 7.826, 17.333], [6.668, 7.005, 24.478], [1.416, 0.604, 24.906], [3.41, 1.426, 19.698], [4.816, 10.489, 19.404], [1.414, 3.046, 24.856], [6.722, 4.249, 19.257], [8.632, 8.868, 16.58], [4.913, 3.048, 24.86], [8.374, 5.502, 19.503], [3.166, 3.004, 22.9], [8.45, 0.958, 17.832], [6.812, 2.999, 20.809], [8.415, 5.858, 24.912], [2.89, 10.379, 15.493], [9.481, 7.2, 18.733], [2.908, 9.466, 19.24], [10.189, 9.706, 19.281], [10.167, 8.261, 22.899], [6.667, 8.259, 22.895], [6.587, 7.938, 20.808], [10.168, 7.008, 24.484], [4.917, 5.856, 24.901], [8.45, 4.259, 21.24], [10.168, 3.011, 22.898], [0.43, 1.859, 18.978], [3.168, 7.003, 24.475], [3.167, 8.255, 22.891], [10.169, 1.754, 24.48], [6.669, 0.286, 23.088], [6.668, 1.752, 24.483], [3.029, 3.112, 20.809], [9.823, 4.257, 19.042], [8.419, 0.604, 24.906], [1.417, 9.669, 23.377], [3.168, 1.752, 24.484], [10.134, 8.081, 20.754], [4.914, 9.359, 21.136], [8.417, 8.3, 24.851], [3.112, 7.884, 20.597], [4.917, 8.297, 24.849], [8.419, 3.046, 24.853], [4.917, 4.414, 23.381], [6.668, 5.534, 23.09], [8.418, 4.421, 23.383], [1.307, 7.046, 20.441], [5.637, 8.071, 16.076], [8.408, 6.873, 21.022], [1.42, 8.298, 24.85], [4.919, 9.668, 23.377], [1.245, 1.051, 13.74], [8.162, 0.253, 19.588], [1.42, 5.857, 24.907], [1.387, 4.254, 21.229], [6.662, 3.007, 22.902], [6.72, 9.254, 19.141], [3.359, 4.176, 19.181], [8.482, 1.658, 15.11], [6.678, 6.753, 19.033], [4.798, 10.297, 17.466], [10.454, 8.678, 17.411], [4.949, 3.834, 21.252], [9.672, 5.449, 15.01], [3.894, 2.435, 16.522], [9.741, 2.186, 16.814], [5.85, 5.405, 15.309], [8.158, 9.652, 14.049], [6.277, 1.386, 13.778], [4.769, 5.224, 17.076], [6.288, 1.286, 19.88], [1.462, 5.446, 17.975], [3.713, 8.723, 16.725]]}, "structure_after_r2SCAN": {"cell_angstrom": [10.5, 10.5, 30.0], "elements": "O O Si O Si Si Si O O O O Si O O O O O O O Si O Si O Si O Si Si O O Si O Si O O O O O Si O O Si O Si Si O O Si O O O O Si Si O O O Si O Si O O O O O O O O Si O Si Si O Hf O O Hf O Hf O O Hf O Hf O O O O O Hf Hf O O Hf O O O O Hf O O Hf O O O O O O O Hf Hf O O O O Hf O Hf O Hf Hf O O Hf Hf Hf O O Hf O O Hf O Hf O O O O Hf O Hf O O O O O O O O Bi O Rb Rb Bi Bi Rb O O O Rb Bi", "tags": "0111000110110110100101010110110110111100010001011111101100011000100111012211111112222121122112112121121111221221212222211222112122222111221121211111111111111111", "positions_angstrom": [[1.367, 3.552, 9.119], [1.17, 5.487, 10.81], [6.762, 5.035, 9.627], [5.158, 4.391, 12.97], [2.68, 0.043, 7.324], [1.785, 3.06, 7.622], [7.221, 2.867, 6.007], [4.688, 10.069, 12.733], [7.069, 8.364, 11.299], [1.906, 1.447, 7.556], [6.737, 0.47, 11.382], [4.112, 8.616, 12.381], [5.672, 4.278, 8.711], [0.275, 0.395, 16.321], [5.173, 7.454, 12.735], [3.459, 10.0, 8.67], [3.001, 2.929, 13.469], [0.466, 3.497, 6.697], [2.461, 7.602, 8.649], [1.371, 2.702, 13.45], [6.526, 1.433, 5.606], [1.273, 8.34, 13.248], [8.234, 2.994, 7.36], [7.507, 9.78, 10.657], [9.153, 5.465, 6.63], [6.357, 6.978, 11.761], [7.226, 2.51, 14.482], [6.089, 9.77, 6.84], [9.067, 9.956, 11.04], [5.549, 0.908, 12.397], [8.081, 5.749, 8.948], [10.317, 8.973, 10.817], [0.994, 3.002, 11.835], [5.876, 3.805, 6.22], [0.687, 3.528, 14.608], [9.844, 7.413, 10.907], [5.934, 6.182, 10.433], [1.696, 3.935, 10.685], [10.291, 7.312, 7.943], [7.688, 7.738, 7.418], [4.943, 3.433, 7.531], [0.672, 9.069, 14.564], [8.811, 6.591, 7.75], [9.366, 3.856, 6.477], [3.839, 0.305, 6.176], [3.75, 8.481, 10.81], [5.399, 0.698, 6.572], [3.27, 4.004, 11.016], [9.509, 5.009, 12.1], [7.363, 6.076, 12.649], [2.869, 8.254, 13.348], [0.029, 6.162, 11.692], [7.939, 4.592, 12.204], [5.242, 8.067, 8.63], [7.386, 4.072, 10.779], [0.617, 6.858, 13.079], [3.756, 8.474, 9.201], [8.5, 3.417, 5.088], [6.584, 8.789, 8.008], [4.69, 2.035, 11.694], [7.462, 6.11, 16.587], [1.533, 9.385, 7.027], [3.312, 3.668, 7.32], [7.314, 9.8, 9.056], [6.475, 3.4, 15.591], [0.505, 9.265, 9.42], [5.182, 1.82, 7.763], [1.247, 0.105, 15.027], [7.875, 3.511, 13.355], [4.088, 3.437, 12.335], [1.046, 8.33, 8.206], [0.895, 9.238, 11.973], [8.196, 9.67, 23.346], [4.698, 0.605, 24.873], [8.171, 9.433, 21.192], [1.32, 0.422, 19.846], [1.174, 1.744, 21.262], [4.661, 5.442, 19.049], [8.4, 1.806, 20.724], [4.685, 6.746, 20.904], [10.08, 3.044, 20.606], [9.944, 5.537, 23.064], [1.192, 4.418, 23.35], [2.946, 0.282, 23.061], [2.945, 5.529, 23.055], [1.108, 9.45, 21.258], [9.946, 0.287, 23.053], [3.478, 7.097, 18.737], [6.958, 7.859, 17.349], [6.446, 7.005, 24.446], [1.194, 0.604, 24.874], [3.21, 1.421, 19.71], [4.613, 10.498, 19.388], [1.192, 3.046, 24.824], [6.513, 4.251, 19.234], [8.467, 8.889, 16.557], [4.691, 3.047, 24.828], [8.159, 5.506, 19.469], [2.944, 3.003, 22.868], [8.257, 1.017, 17.821], [6.598, 3.003, 20.782], [8.193, 5.857, 24.88], [2.756, 10.419, 15.487], [9.241, 7.246, 18.722], [2.701, 9.467, 19.19], [9.984, 9.729, 19.252], [9.945, 8.26, 22.867], [6.445, 8.258, 22.863], [6.369, 7.93, 20.787], [9.946, 7.007, 24.452], [4.696, 5.856, 24.869], [8.236, 4.265, 21.203], [9.946, 3.011, 22.866], [0.234, 1.872, 18.946], [2.946, 7.002, 24.443], [2.946, 8.255, 22.859], [9.947, 1.754, 24.448], [6.447, 0.286, 23.056], [6.446, 1.752, 24.451], [2.812, 3.125, 20.775], [9.61, 4.271, 19.0], [8.197, 0.604, 24.874], [1.195, 9.669, 23.345], [2.946, 1.752, 24.452], [9.913, 8.087, 20.73], [4.699, 9.358, 21.1], [8.195, 8.299, 24.819], [2.891, 7.888, 20.562], [4.695, 8.297, 24.817], [8.198, 3.046, 24.822], [4.695, 4.414, 23.349], [6.446, 5.533, 23.058], [8.196, 4.421, 23.351], [1.086, 7.055, 20.389], [5.456, 8.022, 16.125], [8.193, 6.874, 21.004], [1.198, 8.297, 24.818], [4.697, 9.668, 23.345], [1.073, 1.087, 13.758], [7.951, 0.262, 19.564], [1.198, 5.856, 24.875], [1.165, 4.26, 21.194], [6.44, 3.007, 22.87], [6.53, 9.253, 19.107], [3.133, 4.187, 19.148], [8.439, 1.661, 15.076], [6.461, 6.757, 19.02], [4.632, 10.289, 17.455], [10.276, 8.689, 17.413], [4.731, 3.852, 21.206], [9.575, 5.482, 15.013], [3.899, 2.385, 16.394], [9.616, 2.183, 16.841], [5.768, 5.422, 15.359], [8.184, 9.722, 14.026], [6.219, 1.411, 13.779], [4.625, 5.168, 17.068], [6.078, 1.288, 19.863], [1.271, 5.458, 17.91], [3.534, 8.719, 16.729]]}, "run_times": ["melt and quench of 2 cells with the learned potential PET-MAD, 64 runs (160 atoms): 1,852 to 6,949 s each on 4 vCPUs (AMD EPYC, Intel Xeon).", "r²SCAN relaxation, 125 runs (160 atoms): 99 to 931 s each on 16 vCPUs (AMD EPYC, Intel Xeon).", "HSE06 single point, 3 runs (160 atoms): 389 to 431 s each on 16 vCPUs (AMD EPYC)."]}